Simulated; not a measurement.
{"formula": "Sc4RuGa3", "space_group": "P4/mmm", "property": "Mössbauer parameters", "of": {"nucleus": "99Ru"}, "method": {"name": "r²SCAN", "program": "dft", "known_error": "In our tests its isomer shifts missed 11 measured ones by 0.06 mm/s on average, of a range of 1.9."}, "notes": ["The parameters are for atoms at rest. Velocities are for the γ ray of 89.4 keV. The coupling is eQVzz, for the excited level's tabulated quadrupole moment Q of +231 mb (Stone, IAEA, INDC(NDS)-0833, 2021).", "The isomer shift is against Ru metal, from the density at the nucleus by a straight line that is fitted to the measured shifts of 11 sites. Four of those are complex ions, which we calculated in salts of our own choice. We haven't compared this nucleus's calculated couplings with measured ones."], "values": {"sites": {"Ru": {"isomer_shift_mm_per_s": -0.09, "quadrupole_coupling_mm_per_s": 0.3, "Vzz_1e21_V_per_m2": 3.88, "asymmetry": 0, "Vzz_axis": "along c"}}}, "structure": {"cell": {"a": 3.29, "c": 13.37}, "sites": [["Sc", "2g", 0, 0, 0.1125], ["Sc", "2g", 0, 0, 0.3693], ["Ru", "1c", 0.5, 0.5, 0], ["Ga", "1d", 0.5, 0.5, 0.5], ["Ga", "2h", 0.5, 0.5, 0.2385]], "relaxed_in": "r²SCAN", "starting_structure": "a calculated one from the Alexandria database"}, "ground_state": {"method": "r²SCAN", "program": "dft", "energy_above_hull_meV_per_atom": 11, "magnetic_order": "none"}, "notes_on_the_results": {"notes": ["By Löwdin's projections, Ru's d orbitals hold 7.48 electrons, and dxy + dx²−y² − (dxz + dyz)/2 − dz² is +0.05, with z along the axis of Vzz. These counts move charge from anions to cations, so they compare only between sites with like neighbours, and to about 0.03 electron. A positive imbalance makes Vzz more positive, but uneven p orbitals, which aren't counted, often outweigh it."]}, "run_times": {"this_property": ["r²SCAN single point with electric field gradients (8 atoms, 2,704 k-points): 15 s on 16 vCPUs (AMD EPYC).", "r²SCAN single point with electric field gradients (8 atoms, 1,350 k-points): 22 s on 4 vCPUs (AMD EPYC).", "r²SCAN single point (8 atoms, 676 k-points): 25 s on 4 vCPUs (AMD EPYC).", "Together these used 7.1 vCPU-minutes."]}}